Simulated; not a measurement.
{"reaction": "MoO3 → MoO2 + O", "what": "Loss of O from molybdenum trioxide as an atom, in the gas", "about": "Each species is calculated as one uncharged molecule in vacuum, in its lowest form found, whatever its form in a real solid, liquid or vapour. Molecules are chosen to fill series, and some have never been made.", "series": ["Loss of O from MO3 as an atom, in the gas", "Loss of O from MoOₙ as an atom, in the gas"], "method": {"program": "The DFT code, in Gaussian basis sets, with all electrons and scalar relativity (X2C).", "structures": "Shapes, conformers and spins were searched with the learned potential OrbMol-v2. The lowest few of each spin were then relaxed in PBE0-D3(BJ), which also gave the harmonic vibrations. That used x2c-TZVPPall on C and H, and the energies' basis on other atoms.", "energies": "Single points on those structures, each with a search for lower electronic states, in x2c-TZVPPall (quadruple zeta from K on) with added diffuse functions, and with no counterpoise correction. Open shells are unrestricted, and so is a singlet where that lowers it. Each species has the spin that is lowest in ωB97M-V, which is the main method. ωB97M(2) is a double hybrid. Its second-order term can fail badly for a partly filled d shell, above all in the first row.", "CCSD(T)": "On restricted Hartree–Fock orbitals, in x2c-TZVPPall, plus MP2's change on going to x2c-QZVPPall with added diffuse functions. Hf to Hg instead have cc-pwCVTZ-PP and cc-pwCVQZ-PP, with core potentials. The valence is correlated, with any shells just under it, and the rest is frozen. It isn't extrapolated to a complete basis.", "thermal_terms": "An ideal gas at 1 bar, of rigid rotors with PBE0-D3(BJ)'s unscaled harmonic vibrations. The entropy of modes under about 100 cm⁻¹ is damped by Grimme's formula. Only one conformer counts, so entropies and free energies of floppy molecules are rough. All the methods share these terms, and the spin–orbit shift.", "charges_and_bond_orders": "Intrinsic charges and spin populations come from the DFT code's own form of intrinsic atomic orbitals, and bond orders are Wiberg–Mayer indices in similar orbitals.", "spin_orbit_coupling": "Its shift is that of self-consistent two-component PBE0, in a triple-zeta basis with spin–orbit core potentials on heavy atoms. A light degenerate radical has its first-order lowering instead, and a free F, Cl or Br atom has its hydride's shift plus that lowering (an atom's from the DFT code's built-in PBE atom)."}, "check_against_measurements": "This reaction counts as unchecked, as the check had too few cases like it. On 30 measured transition metals' bond enthalpies (nearly all to F, Cl or methyl, and none of them to Zr or Hf), ωB97M-V is off by a mean of 18 kJ/mol (4.8%), and passes the marks that were set beforehand.", "check_of_the_search": "Of 139 random reactions that were searched again, with 2.5 times the effort and other random starts, 0 of 263 species and 2 of 32 saddles came out over 4 kJ/mol lower. The largest fall in a barrier was 41 kJ/mol (13%). The reaction enthalpies moved by a mean of 0.1 kJ/mol (0.04%). That leaves out 1 whose repeat hadn't ended.", "doubts": ["Some of these results are doubtful; see the notes after them."], "products_less_reactants": {"enthalpy_at_298_K_kJ_per_mol": {"ωB97M-V": 556.0, "PBE0-D3(BJ)": 557.2, "r²SCAN-D4": 593.5, "ωB97M(2)": 586.7, "CCSD(T)": 571.8}, "agreement": "The 5 values agree on its sign. They span 37 kJ/mol, or 7% of ωB97M-V's.", "its_parts_kJ_per_mol": {"ωB97M-V electronic energy": 562.8, "spin–orbit shift": -1.3, "PBE0-D3(BJ) zero-point energy": -9.9, "heating to 298 K": 4.5}, "PBE0-D3(BJ)_entropy_at_298_K_J_per_mol_K": 153, "ωB97M-V_Gibbs_energy_at_1_bar_kJ_per_mol": {"298 K": 510, "500 K": 479, "700 K": 448}, "D3(BJ)_dispersion's_part_of_PBE0's_value_kJ_per_mol": 2.7}, "the_broken_bond_in_PBE0-D3(BJ)": {"ligand": "O", "distances_Å": {"Mo–O": 1.69}, "bond_order": 1.75, "relaxed_force_constant_N_per_m": 792, "ligand's_intrinsic_charge_e": -0.57, "ligand's_Bader_charge_e": -0.84, "electronic_energy_to_part_the_unrelaxed_fragments_kJ_per_mol": 566, "their_relaxation_afterwards_kJ_per_mol": {"the rest": -3, "the ligand": 0}}, "ceilings_on_the_rate": {"method": "A rough ceiling, as no path was searched: the equilibrium constant, times the rate at which the two products would rejoin if every collision of hard spheres 5 Å across did so, and at most kT/h. A barrier to rejoining, a change of spin or the need to line up makes the real rate lower, perhaps by powers of ten. It's the forward rate alone, in the high-pressure limit, so a small molecule at a reactor's pressure can be far slower, and a surface far faster. The rates aren't checked against measurements, and an error of 10 kJ/mol changes one 8-fold at 300 °C. The methods share their entropies, whose error can be tenfold too, and isn't in the spread.", "200 °C": {"log10_of_the_rate_per_s": {"ωB97M-V": -43.4, "PBE0-D3(BJ)": -43.5, "r²SCAN-D4": -47.5, "ωB97M(2)": -46.7, "CCSD(T)": -45.1}, "spread_across_methods_in_powers_of_ten": 4.1, "in_ωB97M-V": {"set_by": "the products' parting", "ΔH_kJ_per_mol": 557, "log10_of_the_prefactor_of_exp(−ΔH/RT)_per_s": 18.1}}, "300 °C": {"log10_of_the_rate_per_s": {"ωB97M-V": -32.7, "PBE0-D3(BJ)": -32.8, "r²SCAN-D4": -36.1, "ωB97M(2)": -35.5, "CCSD(T)": -34.1}, "spread_across_methods_in_powers_of_ten": 3.4, "in_ωB97M-V": {"set_by": "the products' parting", "ΔH_kJ_per_mol": 557, "log10_of_the_prefactor_of_exp(−ΔH/RT)_per_s": 18.1}}, "400 °C": {"log10_of_the_rate_per_s": {"ωB97M-V": -25.2, "PBE0-D3(BJ)": -25.3, "r²SCAN-D4": -28.1, "ωB97M(2)": -27.5, "CCSD(T)": -26.4}, "spread_across_methods_in_powers_of_ten": 2.9, "in_ωB97M-V": {"set_by": "the products' parting", "ΔH_kJ_per_mol": 557, "log10_of_the_prefactor_of_exp(−ΔH/RT)_per_s": 18.0}}}, "species": [{"species": "MoO3", "name": "molybdenum trioxide", "formula": "MoO3", "spin": "singlet", "starts_relaxed": {"by the learned potential": 16, "by DFT, until clearly higher": 3}, "in_PBE0-D3(BJ)": {"bonds_to_the_centre": [{"ligand": "O", "count": 3, "distances_Å": {"Mo–O": 1.69}, "bond_order": 1.75, "relaxed_force_constant_N_per_m": 792, "ligand's_intrinsic_charge_e": -0.57}], "angles_degrees": {"O–Mo–O": [111]}, "centre's_charge_e": {"intrinsic": 1.71, "Bader": 2.53}, "dipole_moment_D": 4.78, "highest_filled_level_eV": -9.13, "orbital_gap_eV": 4.44, "zero_point_energy_kJ_per_mol": 23.6, "entropy_at_298_K_J_per_mol_K": 284, "strongest_harmonic_infrared_bands_[cm⁻¹,km/mol]": [[252, 50], [343, 1], [989, 537], [1036, 4]], "atoms_Å": "Mo 0.000 0.000 0.000; O 0.476 0.489 -1.546; O 1.285 -0.736 0.816; O -1.330 -1.040 -0.084"}}, {"species": "MoO2", "name": "molybdenum dioxide", "formula": "MoO2", "spin": "triplet", "⟨S²⟩_in_ωB97M-V": 2.006, "spins_tried": ["singlet", "triplet"], "electronic_energies_of_other_low_spins_over_this_one_kJ_per_mol": {"broken-symmetry singlet (a mixture of spins, with ⟨S²⟩ = 0.99 in ωB97M-V)": {"ωB97M-V": 22.9, "PBE0-D3(BJ)": 24.5, "r²SCAN-D4": 19.2, "ωB97M(2)": 23.1}}, "starts_relaxed": {"by the learned potential": 14, "by DFT, until clearly higher": 6}, "in_PBE0-D3(BJ)": {"bonds_to_the_centre": [{"ligand": "O", "count": 2, "distances_Å": {"Mo–O": 1.682}, "bond_order": 1.94, "relaxed_force_constant_N_per_m": 772, "ligand's_intrinsic_charge_e": -0.58}], "angles_degrees": {"O–Mo–O": [115]}, "centre's_charge_e": {"intrinsic": 1.17, "Bader": 1.72}, "centre's_intrinsic_spin_population": 1.92, "dipole_moment_D": 4.49, "highest_filled_level_eV": -6.67, "orbital_gap_eV": 3.11, "zero_point_energy_kJ_per_mol": 13.7, "entropy_at_298_K_J_per_mol_K": 276, "strongest_harmonic_infrared_bands_[cm⁻¹,km/mol]": [[961, 318], [1026, 89]], "atoms_Å": "Mo 0.000 0.000 0.000; O -1.572 -0.449 0.397; O 0.808 -1.058 -1.028"}}, {"species": "O", "name": "oxygen atom", "formula": "O", "smiles": "[O]", "spin": "triplet", "⟨S²⟩_in_ωB97M-V": 2.004}], "notes_on_the_results": {"doubts": ["CCSD(T) is unsure for MoO2, whose T1 diagnostic is 0.040."]}, "run_times": ["search over shapes, conformers and spins, with the learned potential OrbMol-v2, 2 runs (3 to 4 atoms): 13 to 20 s each on 4 vCPUs (AMD EPYC).", "PBE0-D3(BJ) relaxations and vibrations, in the DFT code, 3 runs (1 to 4 atoms): 5 to 287 s each on 4 vCPUs (AMD EPYC, Intel Xeon).", "single points in four functionals, with PBE0's charges and bond orders, in the DFT code, 4 runs (1 to 4 atoms): 4 to 52 s each on 4 vCPUs (AMD EPYC).", "PBE0 single points without and with spin–orbit coupling, in the DFT code, 3 runs (1 to 4 atoms): 5 to 17 s each on 4 vCPUs (AMD EPYC).", "CCSD(T) in a triple-zeta basis, and MP2 in a quadruple-zeta one, in the DFT code (4 atoms): 11 s on 8 vCPUs (AMD EPYC).", "CCSD(T) in a triple-zeta basis, and MP2 in a quadruple-zeta one, in the DFT code, 2 runs (1 to 3 atoms): 4 to 60 s each on 4 vCPUs (AMD EPYC).", "PBE0-D3(BJ) single points of the two unrelaxed fragments, in the DFT code (3 atoms): 6 s on 4 vCPUs (AMD EPYC)."]}